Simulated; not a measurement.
{"formula": "VO(SeO4)", "space_group": "C2/c", "property": "electric field gradients and quadrupole couplings", "method": {"name": "r²SCAN", "program": "dft", "known_error": "In our tests on 74 crystals, none a known magnet or with a U, 83 quadrupole couplings lay typically 10% from the measured ones, but small ones can be far off, and in four salts with nearly degenerate d orbitals Fe's Mössbauer splittings were mostly 1.6 to 3 times too large."}, "notes": ["The gradients are for atoms at rest. Vzz is the tensor's principal value of largest size. A coupling is the size of eQVzz/h, for the isotope's tabulated quadrupole moment Q (Stone, IAEA, INDC(NDS)-0833, 2021). A site's number counts its element's sites in the structure's order.", "The gradients are those of the magnetic state, whose order, uneven filling of the orbitals or slight distortion can give a site a gradient or an asymmetry that the structure's symmetry forbids. Where it makes a site's atoms differ, the largest is given. An NQR line leaves out the hyperfine field of that order, which would split it.", "The remaining notes are on the crystal's structure and ground state.", "r²SCAN can choose the wrong magnetic order, or give one to a crystal that really has none."], "caution": "Some of these results are doubtful; see the notes after them.", "structure": {"cell": {"a": 7.436, "b": 7.559, "c": 7.055, "beta": 118.76}, "sites": [["V", "4a", 0, 0, 0], ["Se", "4e", 0, 0.3802, 0.25], ["O", "4e", 0, 0.9546, 0.25], ["O", "8f", 0.0149, 0.2602, 0.4523], ["O", "8f", 0.1955, 0.4832, 0.8413]], "relaxed_in": "r²SCAN", "starting_structure": "a calculated one from the Alexandria database"}, "values": {"sites": {"V": {"Vzz_1e21_V_per_m2": -4.4, "asymmetry": 0.38, "Vzz_axis": "towards a neighbouring O", "isotope": "51V", "quadrupole_coupling_size_MHz": 5.53, "highest_NQR_line_MHz": 1.17}, "Se": {"Vzz_1e21_V_per_m2": -3.01, "asymmetry": 0.91}, "O1": {"Vzz_1e21_V_per_m2": 1.26, "asymmetry": 0.6, "isotope": "17O", "quadrupole_coupling_size_MHz": 0.782, "highest_NQR_line_MHz": 0.221}, "O2": {"Vzz_1e21_V_per_m2": 17.5, "asymmetry": 0.21, "isotope": "17O", "quadrupole_coupling_size_MHz": 10.8, "highest_NQR_line_MHz": 3.22}, "O3": {"Vzz_1e21_V_per_m2": 18.1, "asymmetry": 0.14, "isotope": "17O", "quadrupole_coupling_size_MHz": 11.2, "highest_NQR_line_MHz": 3.35}}}, "ground_state": {"method": "r²SCAN", "program": "dft", "energy_above_hull_meV_per_atom": 124, "magnetic_order": "antiferromagnetic"}, "notes_on_the_results": {"notes": ["By Löwdin's projections, V's d orbitals hold 3.14 electrons, and dxy + dx²−y² − (dxz + dyz)/2 − dz² is +0.39, with z along the axis of Vzz. These counts move charge from anions to cations, so they compare only between sites with like neighbours, and to about 0.03 electron. A positive imbalance makes Vzz more positive, but uneven p orbitals, which aren't counted, often outweigh it.", "Where the asymmetry is near 1, Vzz's sign and axis say little.", "The remaining notes are on the crystal's structure and ground state.", "Another structure of this formula, one built by analogy with a form of VSO₅, in space group Pnma, lies 27 meV per atom below the crystal.", "Without a U, the gap in r²SCAN of a compound with moments on an open d shell can be several times too narrow."]}, "run_times": {"this_property": ["r²SCAN single point with electric field gradients (28 atoms, 120 k-points, spin-polarised): 32 s on 16 vCPUs (AMD EPYC).", "r²SCAN single point (28 atoms, 120 k-points, spin-polarised): 42 s on 16 vCPUs (AMD EPYC).", "Together these used 20 vCPU-minutes."]}}